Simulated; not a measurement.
{"title": "Dissociative adsorption, on bare α-quartz SiO₂(0001), closed by siloxane bridges: Si₂Cl₆ dissociates at its bond to SiCl₃", "sort": "dissociative adsorption", "process": "Steps of this sort occur in chemical vapour and atomic layer deposition. These molecules and this surface are one of many combinations that were calculated for comparison, and need not be a working process.", "equation": "Si₂Cl₆ → SiCl₃* + SiCl₃*", "notation": "A star marks what is bound to the surface. SiCl₃ is trichlorosilyl.", "surface": "bare α-quartz SiO₂(0001), closed by siloxane bridges", "molecules": ["Si₂Cl₆, hexachlorodisilane (HCDS)"], "series": [{"series": "on several surfaces: Si₂Cl₆ dissociates at its bond to SiCl₃", "what_changes": "the surface", "here": "bare α-quartz SiO₂(0001), closed by siloxane bridges"}], "method": {"slab": "The slab was cut from the bulk crystal, with five planes of Si. Its lowest layers are held at the bulk's places, and their cut bonds are capped with OH. Its top was annealed with the learned potential PET-MAD-S 1.6, and r²SCAN+rVV10 then chose among several forms. The cell has r²SCAN+rVV10's own lattice constants. Its highest filled level lies at its back. For this record DFT relaxed all but the 56 held atoms of the slab's 126 (Si₃₅H₁₄O₇₇), in a periodic cell of 12.88 by 12.88 Å at 120° (1.44 nm²) that is 27.5 Å high. Any DFT that went into making the slab beforehand, as for its lattice constants, was done in our DFT code, another plane-wave PAW code.", "dft": "Plane-wave PAW DFT in VASP 6.6.1, with a cutoff of 500 eV, the Γ point alone, Gaussian smearing of 0.01 eV and a dipole correction. Each gas is one molecule in a box, at the same cutoff. The PAW datasets are VASP's Cl_h, H_GW, O_GW_new and Si, whose projectors are applied in real space on slabs. Structures were converged on r²SCAN+rVV10's own forces, to 0.03 eV/Å unless a doubt says otherwise, by our optimiser, in which a learned potential only chooses the next point, or for some of this step's minima by a preconditioned L-BFGS on DFT's forces alone. Each energy is then a single point from a fresh start, with its total moment held at a whole number. Where a closed shell on a slab had orbitals that polarise easily, or a narrow gap, a start with opposed moments was tried too, and a triplet if that won, if the gap was narrow or, in r²SCAN+rVV10, if one atom had filled and empty levels close together. A molecule with a small gap was tried at other total moments. Other methods began from r²SCAN+rVV10's moments, and on a slab kept an open shell's total. The lowest state is given, and that search can miss a lower one. The values in HSE06-D3(BJ), rev-vdW-DF2 and RPBE are such single points on r²SCAN+rVV10's structures, and not those methods' own minima or saddles. RPBE has no dispersion term, so can put a state that dispersion binds, as it does a large adsorbed molecule, far too high. Short launches in RPBE start each run, seed its spins, and print the charges of r²SCAN+rVV10's orbitals, which they then hold still. Their energies and forces, of which VASP can warn, aren't used.", "search": "Paths were searched with the potential PET-MAD (PET-MAD-S 1.6, learned from r²SCAN without spin), with D3(BJ) added. From 2 choices of reacting atoms it relaxed 224 poses with the bonds half made, tried to climb from 32 of them to saddles, and drove the bonds from 20 other starts, and found 9 paths, repeats included. A second learned potential made 146 further searches for saddles and relaxed 200 poses of the adsorbed gas. 3 of the lowest paths were then tried in DFT. The record gives one that runs downhill from the gas if there is one, and otherwise the lowest, preferring those without side reactions. Each saddle has a negative curvature in DFT, and was followed down on both sides. A lower path, or another reaction altogether, may exist. Any barrier between the gas and the path's start wasn't searched for in DFT.", "zero_point_terms": "They are harmonic, from the vibrations of 14 atoms at and around the reacting bonds, with all the others held. Each is for r²SCAN+rVV10's own states, and needn't suit a method whose value is between others. DFT's are from central differences of 0.03 Å, which soften the turning of an X–H, so that a free H₂'s or HF's reads up to about 200i cm⁻¹. "}, "known_errors": ["This sort of step missed our check against measurements. Against 2 measured activation energies of water's and methanol's sticking on Si(001), with zero-point terms added, r²SCAN+rVV10 was off by 0.45 eV on average (123% of their mean size), and too low in each. On the same structures the error was 0.27 eV (74%) in HSE06-D3(BJ), 0.33 eV (92%) in rev-vdW-DF2, 0.15 eV (40%) in RPBE. An apparent activation energy of sticking is only a rough measure of the saddle's energy from the gas. No precursor was checked. These checks, and any counts of repeated searches, are from calculations in our DFT code, another code. On our DFT code's structures for 81 cases, VASP's barriers and energies differed from that code's by a mean 0.016 eV in r²SCAN+rVV10 (1.4% of their mean size), by 0.009 eV or less in HSE06-D3(BJ) and RPBE (under 1%), and by 0.031 eV in rev-vdW-DF2 (3%). In the 38 quickest of 64 cases that were repeated whole, r²SCAN+rVV10's values differed by a median 0.013 eV (1%). But three of those searches ended with another path or site, and had values up to fourfold, or 1.5 eV, apart.", "In 97 random steps of this kind, searched with one potential, a second search with twice the tries found a path more than 0.1 eV lower, or one with no barrier, in 16, where barriers averaged 0.9 eV. Three slower ones hadn't ended, and neither search can find a mechanism that wasn't among its routes.", "In our DFT code, a finer k-mesh moved barriers and reaction energies by under 0.01 eV on average (under 1%), and by 0.17 eV at most.", "Energies are electronic ones, extrapolated to no smearing, with no zero-point, thermal or entropy terms and no spin–orbit coupling. They hold for this slab and coverage, and the slab's size wasn't varied for this case."], "doubts": ["This face is a dense and perfect network, which holds both Si atoms of an opened bridge close together. So a high energy here is probably mostly strain, and says little about an amorphous film's siloxane bridges.", "Some of these results are doubtful; see the notes after them."], "reacting_bonds": {"site_and_mechanism": "with the molecule's Si brought to an O atom bonded to two Si, and its Si to a Si atom bonded to four O, across the bond between those", "bonds_to_form": ["Si127–O81", "Si129–Si69"], "bonds_to_break": ["Si127–Si129", "O81–Si69"]}, "outcome": "One saddle was found on the path.", "values": [{"quantity": "barrier", "definition": "The energy of the saddle less that of the adsorbed complex. The path itself starts 0.03 eV above the latter, and no barrier between those two was calculated.", "eV": {"r²SCAN+rVV10": 4.25, "HSE06-D3(BJ)": 4.27, "rev-vdW-DF2": 4.04, "RPBE": 5.06}, "agreement": "The slab's 3 methods with dispersion span 0.23 eV, or 5% of r²SCAN+rVV10's value.", "zero_point_term_to_add_eV": {"r²SCAN+rVV10": -0.03}}, {"quantity": "saddle's energy from the gas", "definition": "The energy of the saddle less that of the reactants apart. It's negative where the saddle lies below the gas's level.", "eV": {"r²SCAN+rVV10": 3.82, "HSE06-D3(BJ)": 3.65, "RPBE": 5.44}, "zero_point_term_to_add_eV": {"r²SCAN+rVV10": -0.02}}, {"quantity": "reverse barrier", "definition": "The energy of the saddle less that of the path's end.", "eV": {"r²SCAN+rVV10": 0.2, "HSE06-D3(BJ)": 0.2, "rev-vdW-DF2": 0.14, "RPBE": 0.09}, "agreement": "The slab's 3 methods with dispersion span 0.06 eV, or 30% of r²SCAN+rVV10's value.", "zero_point_term_to_add_eV": {"r²SCAN+rVV10": -0.02}}, {"quantity": "largest rise", "definition": "Each method's own largest rise from one state to a later one, between the reactants and the products, among the states that it calculated. In r²SCAN+rVV10 it's from the adsorbed complex to the saddle.", "eV": {"r²SCAN+rVV10": 4.25, "HSE06-D3(BJ)": 4.27, "rev-vdW-DF2": 4.04, "RPBE": 5.44}, "agreement": "The slab's 3 methods with dispersion span 0.23 eV, or 5% of r²SCAN+rVV10's value.", "zero_point_term_to_add_eV": {"r²SCAN+rVV10": -0.03}}, {"quantity": "adsorption energy", "definition": "The energy of the adsorbed complex less that of the reactants apart. It's negative where the gas binds, before it reacts. Only places near the reacting sites were searched.", "eV": {"r²SCAN+rVV10": -0.44, "HSE06-D3(BJ)": -0.62, "rev-vdW-DF2": -0.42, "RPBE": 0.37}, "agreement": "The slab's 3 methods with dispersion agree on the sign, and span 0.20 eV, or 45% of r²SCAN+rVV10's value. RPBE, without dispersion, has the opposite sign to r²SCAN+rVV10.", "zero_point_term_to_add_eV": {"r²SCAN+rVV10": 0.01}}, {"quantity": "reaction energy"}], "rate_constants": {"about": "log₁₀ of rates in s⁻¹ over one saddle at one site, by harmonic transition-state theory. Each takes its method's energies, and r²SCAN+rVV10's quantum vibrations of the atoms that the zero-point terms cover, with those under 50 cm⁻¹ raised to that. The spread is that of the methods with dispersion. It isn't the whole error, since tunnelling, other paths, anharmonic motion and the other atoms' entropy are left out. None is given where a barrier is too low for the theory, or from a molecule that the method binds by under 3kT. They haven't been checked against measurements, and aren't rates of growth or etching.", "tables": [{"of": "From the gas over the saddle. It's for a free site and an ideal gas at 1 Torr, and holds while adsorbed molecules mostly desorb again. None is given where they would mostly fill the site.", "rates": [{"celsius": 100, "log10_per_second": {"r²SCAN+rVV10": -53.1, "HSE06-D3(BJ)": -50.8, "rev-vdW-DF2": -50.4, "RPBE": -75.0}, "spread_in_decades": 2.7}, {"celsius": 200, "log10_per_second": {"r²SCAN+rVV10": -42.1, "HSE06-D3(BJ)": -40.3, "rev-vdW-DF2": -40.0, "RPBE": -59.4}, "spread_in_decades": 2.1}, {"celsius": 300, "log10_per_second": {"r²SCAN+rVV10": -34.9, "HSE06-D3(BJ)": -33.4, "rev-vdW-DF2": -33.1, "RPBE": -49.1}, "spread_in_decades": 1.8}, {"celsius": 400, "log10_per_second": {"r²SCAN+rVV10": -29.8, "HSE06-D3(BJ)": -28.5, "rev-vdW-DF2": -28.3, "RPBE": -41.9}, "spread_in_decades": 1.5}]}, {"of": "From the adsorbed complex over the saddle. The molecule can desorb instead, so this doesn't rank gases by how readily they react.", "rates": [{"celsius": 100, "log10_per_second": {"r²SCAN+rVV10": -45.9, "HSE06-D3(BJ)": -46.1, "rev-vdW-DF2": -43.0, "RPBE": null}, "spread_in_decades": 3.1}, {"celsius": 200, "log10_per_second": {"r²SCAN+rVV10": -33.8, "HSE06-D3(BJ)": -34.0, "rev-vdW-DF2": -31.5, "RPBE": null}, "spread_in_decades": 2.5}, {"celsius": 300, "log10_per_second": {"r²SCAN+rVV10": -26.0, "HSE06-D3(BJ)": -26.1, "rev-vdW-DF2": -24.1, "RPBE": null}, "spread_in_decades": 2.0}, {"celsius": 400, "log10_per_second": {"r²SCAN+rVV10": -20.5, "HSE06-D3(BJ)": -20.6, "rev-vdW-DF2": -18.9, "RPBE": null}, "spread_in_decades": 1.7}]}, {"of": "Backwards from the path's end over the saddle.", "rates": [{"celsius": 100, "log10_per_second": {"r²SCAN+rVV10": 9.9, "HSE06-D3(BJ)": 9.9, "rev-vdW-DF2": 10.8, "RPBE": 11.3}, "spread_in_decades": 0.9}, {"celsius": 200, "log10_per_second": {"r²SCAN+rVV10": 10.5, "HSE06-D3(BJ)": 10.5, "rev-vdW-DF2": 11.1, "RPBE": 11.6}, "spread_in_decades": 0.6}, {"celsius": 300, "log10_per_second": {"r²SCAN+rVV10": 10.8, "HSE06-D3(BJ)": 10.8, "rev-vdW-DF2": 11.4, "RPBE": 11.7}, "spread_in_decades": 0.6}, {"celsius": 400, "log10_per_second": {"r²SCAN+rVV10": 11.1, "HSE06-D3(BJ)": 11.1, "rev-vdW-DF2": 11.5, "RPBE": 11.8}, "spread_in_decades": 0.4}]}]}, "notes": ["A separate search over sites and conformers found no product of this equation alone that lies more than 0.05 eV below this path's.", "The first search's path had its top at +3.82 eV from the reactants apart in r²SCAN+rVV10, and a saddle at which none of the step's bonds was clearly changing. So the search was repeated from another seed. It was less sound or not clearly better, so this record gives the first.", "HSE06-D3(BJ)'s exact exchange is on VASP's coarser grid (PRECFOCK = Fast). "], "states": {"about": "All of these are r²SCAN+rVV10's, unless a key names another method. An atom's number is its place in the cell, and a bonded neighbour is any atom within about 1.3 times the sum of the covalent radii, which at a saddle can be a mere contact. Energies count from the surface before the step, with any arriving gas far away. An imaginary wavenumber is from DFT's curvature along a direction that the optimiser's model gave, so its size is roughly a lower limit. A slab's gap and edges are those of the whole thin slab at its k-points, surface states and underside included, so they aren't the material's own. Where a molecule has no bound empty level, its LUMO is a state of its box. The dipole is the whole cell's, and is positive where its positive end is on top. Bader's charges are from VASP's smooth valence density, in basins that critic2 found, and in tests lay up to 0.23 e from those of our DFT code (about 6% of Si's, and 10% of H's). Bader's charges are left out where their basins were doubtful, and on a slab with covalent bonds between like atoms, where their signs can mislead. Hirshfeld's are on another scale, and are usually several times smaller. ", "in_order": [{"state": "the surface before the step", "is": "a minimum", "lengths_Å": {"O81–Si69": 1.61}, "bonded_neighbours_Å": {"Si69": "O76 1.60, O125 1.61, O81 1.61, O60 1.62", "O81": "Si69 1.61, Si88 1.61"}, "bader_charges_e": {"Si69": 3.24, "O81": -1.61}, "hirshfeld_charges_e": {"Si69": 0.57, "O81": -0.29}, "gap_eV": {"r²SCAN+rVV10": 6.52, "HSE06-D3(BJ)": 7.71}, "band_edges_from_the_vacuum_eV": {"r²SCAN+rVV10": {"highest_filled": -8.78, "lowest_empty": -2.26}, "HSE06-D3(BJ)": {"highest_filled": -9.72, "lowest_empty": -2.01}}, "dipole_e_Å": -0.37}, {"state": "the arriving gas", "is": "a molecule of Si₂Cl₆", "lengths_Å": {"Si127–Si129": 2.33}, "bonded_neighbours_Å": {"Si127": "Cl134 2.03, Cl132 2.03, Cl133 2.03, Si129 2.33", "Si129": "Cl128 2.03, Cl131 2.03, Cl130 2.03, Si127 2.33"}, "hirshfeld_charges_e": {"Si127": 0.26, "Si129": 0.26}, "homo_lumo_gap_eV": {"r²SCAN+rVV10": 6.09, "HSE06-D3(BJ)": 6.83}}, {"state": "the adsorbed complex", "is": "a minimum off the path, the lowest that was found with the gas whole, which may lie at another site", "energy_eV": -0.44, "lengths_Å": {"Si127–Si129": 2.35, "Cl131–Si69": 3.72, "Cl130–O80": 3.24}, "bonded_neighbours_Å": {"Si69": "O76 1.60, O125 1.61, O81 1.61, O60 1.62", "O80": "Si68 1.61, Si87 1.61", "Si127": "Cl133 2.03, Cl132 2.03, Cl134 2.03, Si129 2.35", "Si129": "Cl130 2.03, Cl128 2.03, Cl131 2.04, Si127 2.35", "Cl130": "Si129 2.03", "Cl131": "Si129 2.04"}, "bader_charges_e": {"Si69": 3.24, "O80": -1.62, "Si127": 2.2, "Si129": 2.16, "Cl130": -0.72, "Cl131": -0.72, "sum over the atoms from the gas": 0.02}, "hirshfeld_charges_e": {"Si69": 0.55, "O80": -0.29, "Si127": 0.27, "Si129": 0.27, "Cl130": -0.06, "Cl131": -0.06}, "gap_eV": {"r²SCAN+rVV10": 5.58, "HSE06-D3(BJ)": 6.36}, "dipole_e_Å": -0.38}, {"state": "the path's start", "is": "a minimum", "energy_eV": -0.41, "lengths_Å": {"Si127–O81": 3.91, "Si129–Si69": 4.71, "Si127–Si129": 2.35, "O81–Si69": 1.61}}, {"state": "the saddle", "is": "a saddle", "energy_eV": 3.82, "lengths_Å": {"Si127–O81": 1.67, "Si129–Si69": 2.47, "Si127–Si129": 3.94, "O81–Si69": 2.73}, "angles_deg": {"Si129–Si127–O81": 65, "Si69–O81–Si127": 134, "Si127–Si129–Si69": 75, "O81–Si69–Si129": 86}, "bonded_neighbours_Å": {"Si69": "O125 1.63, O76 1.63, O60 1.67, Si129 2.47", "O81": "Si88 1.67, Si127 1.67", "Si127": "O81 1.67, Cl134 2.01, Cl132 2.02, Cl133 2.03", "Si129": "Cl130 2.04, Cl128 2.04, Cl131 2.05, Si69 2.47"}, "bader_charges_e": {"Si69": 2.52, "O81": -1.61, "Si127": 2.98, "Si129": 2.09, "sum over the atoms from the gas": 0.74}, "hirshfeld_charges_e": {"Si69": 0.46, "O81": -0.29, "Si127": 0.41, "Si129": 0.27}, "gap_eV": {"r²SCAN+rVV10": 4.27, "HSE06-D3(BJ)": 5.08}, "dipole_e_Å": -0.53}, {"state": "the path's end", "is": "a minimum", "lengths_Å": {"Si127–O81": 1.66, "Si129–Si69": 2.4, "Si127–Si129": 3.77, "O81–Si69": 3.33}, "bonded_neighbours_Å": {"Si69": "O76 1.63, O125 1.63, O60 1.64, Si129 2.40", "O81": "Si127 1.66, Si88 1.67", "Si127": "O81 1.66, Cl134 2.02, Cl133 2.02, Cl132 2.03", "Si129": "Cl130 2.04, Cl131 2.04, Cl128 2.06, Si69 2.40"}, "bader_charges_e": {"Si69": 2.47, "O81": -1.62, "Si127": 2.99, "Si129": 2.13, "sum over the atoms from the gas": 0.79}, "hirshfeld_charges_e": {"Si69": 0.43, "O81": -0.3, "Si127": 0.4, "Si129": 0.28}, "gap_eV": {"r²SCAN+rVV10": 4.44, "HSE06-D3(BJ)": 5.27}, "dipole_e_Å": -0.54}]}, "structures": {"about": "Positions in Å of the reacting groups and the atoms that hold them, with the vacuum along +z. The slab is periodic in its plane, so two bonded atoms may be printed a cell apart. The minima and saddles are r²SCAN+rVV10's.", "the path's start": "O60 6.79 5.02 11.66; Si69 6.92 5.11 13.28; O76 7.95 6.26 13.67; O81 5.46 5.39 13.90; Si88 4.19 4.63 13.28; O125 7.44 3.70 13.85; Si127 5.83 5.23 17.80; Cl128 9.23 5.55 16.70; Si129 8.01 4.35 17.80; Cl130 8.70 4.26 19.71; Cl131 8.02 2.48 17.01; Cl132 5.79 6.99 16.79; Cl133 5.21 5.53 19.71; Cl134 4.56 3.91 16.90", "the saddle": "O60 6.40 5.09 12.23; Si69 7.14 5.09 13.74; O76 8.24 6.24 13.37; O81 4.55 5.38 14.55; Si88 3.86 4.59 13.26; O125 7.43 3.48 13.80; Si127 3.83 5.49 16.05; Cl128 9.72 5.86 16.15; Si129 7.76 5.30 16.12; Cl130 6.93 6.71 17.34; Cl131 7.81 3.43 16.97; Cl132 3.85 7.42 16.65; Cl133 1.88 4.91 16.18; Cl134 4.73 4.21 17.32", "the path's end": "O60 6.80 5.17 11.87; Si69 7.25 5.22 13.45; O76 8.44 6.32 13.27; O81 4.35 5.14 15.09; Si88 3.92 4.52 13.60; O125 7.50 3.64 13.77; Si127 3.34 5.27 16.40; Cl128 9.00 6.09 16.24; Si129 7.04 5.65 15.80; Cl130 6.02 7.23 16.60; Cl131 6.75 3.86 16.73; Cl132 2.47 7.10 16.47; Cl133 1.88 3.86 16.32; Cl134 4.17 4.98 18.22"}, "notes_on_the_results": {"doubts": ["At the saddle none of the step's own bonds is clearly forming or breaking: each is either well beyond a bond's length or little changed by the unstable mode, in which Cl132 moves most. So it's either a very loose saddle or that of another motion on the way, such as a group's turning. Values that rest on it are this path's, and a better path may lie lower."]}, "run_times": ["search for the step's paths with the learned potential PET-MAD and D3(BJ), 2 runs (134 atoms): 8,743 to 14,671 s each on 16 vCPUs (AMD EPYC).", "first guesses at the step's saddles with the learned potential PET-MAD and D3(BJ), 2 runs (134 atoms): 430 to 574 s each on 16 vCPUs (AMD EPYC, Intel Xeon).", "searches for saddles and their ends with a learned potential, and not DFT, 6 runs (134 atoms): 23 to 520 s each on one shared H100.", "relaxations with a learned potential, and not DFT, 3 runs (134 atoms): 15 to 59 s each on one shared H100.", "checks of the proposed structures with the learned potential PET-MAD and D3(BJ), 3 runs (134 atoms): 23 to 171 s each on 8 vCPUs (AMD EPYC, Intel Xeon).", "search for the lowest product with the learned potential PET-MAD and D3(BJ) (134 atoms): 305 s on 16 vCPUs (Intel Xeon).", "single points of a molecule or a capped cluster in HSE06-D3(BJ), ωB97M-V, r²SCAN+rVV10, in a triple-zeta basis, in PySCF (8 atoms): 69 s on 8 vCPUs (AMD EPYC)."]}